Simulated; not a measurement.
{"formula": "ErFe2B2", "space_group": "I4/mmm", "property": "magnetic moments under pressure", "method": {"name": "r²SCAN, from cells of slightly less and more volume with the shape and atoms relaxed, at 0 K", "program": "our DFT code", "known_error": "In our tests of r²SCAN on three strongly magnetic metals, the net moment's fall with pressure was within 12% of the measured one in two of them, but three times too small in YFe₂, and in 29 crystals whose d ln m/d ln V was 1 or more, another meta-GGA found no magnetic order in half, and typically differed by a factor of two in the rest; none of those tests used our PAW files with 4f in the core."}, "notes": ["The remaining notes are on the crystal's structure and ground state.", "Er is calculated as trivalent, with its 4f electrons held in the core, so their moment and levels are left out. Its PAW file is pslibrary's, regenerated with an added f projector that was set by agreement with VASP.", "r²SCAN puts the magnetic metals Cr, Fe and Co too low in energy beside many of their compounds, so one that has been made can seem unstable, most of all where that element is among its competing phases.", "r²SCAN can give a metal moments that are too large, or that the real one lacks, and can choose the wrong order."], "caution": "Some of these results are doubtful; see the notes after them.", "values": {"log_moment_slope_with_log_volume": null, "hydrostatic_bulk_modulus_GPa": 162}, "structure": {"cell": {"a": 3.46, "c": 9.474}, "sites": [["Er", "2a", 0, 0, 0], ["Fe", "4d", 0, 0.5, 0.25], ["B", "4e", 0, 0, 0.386]], "relaxed_in": "r²SCAN", "starting_structure": "a measured one from the Crystallography Open Database"}, "ground_state": {"method": "r²SCAN", "program": "our DFT code", "energy_above_hull_meV_per_atom": 46, "magnetic_order_without_4f_moments": "ferromagnetic"}, "notes_on_the_results": {"notes": ["With 2% less and more volume (steps of 0.02 in ln V), and the shape and atoms relaxed, in the same magnetic order, the pressure changes by +3.60 and −2.89 GPa, which is a bulk modulus of 162 GPa. Each 1% of volume changes a by 0.20% and c by 0.59%.", "The integral of the spin density's size, which is 0.89 μB per atom, changes by −1.15% when squeezed and by +0.50% when stretched. Those make no single slope, as where the spin state changes. The squeezed side alone gives a d ln m/d ln V of 0.57 and the stretched side 0.25, and neither counts as a result."]}, "run_times": {"this_property": ["Our DFT code, r²SCAN relaxation in a fixed cell, 7 runs (5 atoms, 1,600 k-points, spin-polarised): from 8 s (2 steps) to 15 s (3 steps) on 16 vCPUs (AMD EPYC), summing to 82 s."]}}